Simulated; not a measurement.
{"material": "amorphous Ta₄₃Zr₄₃Y₁₄ oxide", "nominal_atomic_percent": {"O": 68.2, "Ta": 13.67, "Y": 4.45, "Zr": 13.67}, "how_its_cells_were_made": "The learned potential PET-MAD-S 1.6 cooled 6 melts of about 100 atoms (starting temperature 4000 to 4500 K) at 89 to 99 K/ps, with its pressure corrected to DFT's, to 45% of their starting temperature, and then to 300 K in a few ps. VASP, in r²SCAN+rVV10 without spin, then relaxed each glass's atoms and volume at 0 K. Springs kept the hot anions from pairing. So fast a quench leaves more disorder than a real glass has, and the composition may really crystallise or unmix.", "cell": "Number 3 of 6. One cell's values scatter about the glass's.", "atoms_in_the_cell": {"O": 69, "Ta": 14, "Y": 4, "Zr": 14}, "structure": {"method": "A learned potential's quench, last relaxed in r²SCAN+rVV10 by our DFT code.", "cubic_cell_side_angstrom": 10.775, "positions_angstrom": {"O": [[10.56, 0.05, 3.03], [7.11, 7.14, 0.46], [2.57, 8.74, 8.64], [2.05, 2.09, 0.4], [6.43, 0.14, 3.08], [4.87, 9.71, 7.63], [9.3, 6.52, 5.2], [6.86, 9.28, 9.17], [9.46, 5.85, 0.06], [7.76, 3.91, 0.9], [6.79, 7.8, 6.73], [5.17, 1.85, 7.3], [8.9, 9.07, 6.58], [5.14, 2.32, 4.65], [9.71, 4.1, 5.26], [4.31, 4.73, 4.44], [0.87, 7.17, 10.47], [0.95, 7.07, 4.71], [4.5, 0.85, 1.55], [1.59, 2.57, 8.58], [4.77, 6.11, 1.87], [10.49, 10.57, 8.37], [2.36, 0.59, 7.26], [5.32, 3.41, 1.83], [0.08, 3.76, 3.02], [3.06, 8.06, 3.18], [1.5, 4.66, 5.36], [7.3, 5.72, 2.99], [7.38, 2.71, 5.95], [6.65, 3.82, 8.06], [1.06, 10.58, 10.58], [6.9, 5.18, 6.03], [0.19, 7.45, 7.77], [2.3, 5.55, 3.01], [10.12, 2.18, 7.22], [7.98, 0.39, 7.42], [2.97, 4.7, 0.85], [8.64, 0.53, 4.81], [3.98, 3.21, 9.43], [2.64, 2.71, 3.0], [10.0, 8.84, 4.18], [10.23, 2.13, 1.2], [7.28, 8.62, 3.91], [8.82, 3.02, 9.32], [4.68, 7.25, 9.33], [2.1, 0.1, 2.46], [10.14, 5.99, 2.45], [0.82, 8.22, 1.97], [3.79, 0.44, 9.68], [6.1, 4.98, 10.2], [3.07, 3.12, 6.68], [2.03, 5.34, 8.99], [2.89, 7.55, 6.34], [6.41, 1.71, 10.52], [8.66, 5.65, 8.21], [0.34, 4.06, 10.42], [7.41, 2.28, 3.05], [6.11, 10.47, 5.53], [7.91, 10.77, 1.11], [8.76, 8.48, 1.78], [0.03, 4.46, 7.53], [3.19, 9.97, 4.72], [5.75, 9.27, 0.72], [0.74, 1.84, 5.1], [9.5, 8.56, 10.22], [5.1, 7.3, 4.59], [3.23, 9.16, 0.49], [0.81, 9.57, 5.92], [4.5, 5.46, 7.22]], "Ta": [[3.58, 1.76, 8.16], [7.56, 9.08, 0.23], [2.79, 0.27, 0.71], [6.46, 5.6, 1.31], [6.79, 1.43, 4.72], [10.76, 5.3, 4.28], [2.32, 3.76, 10.16], [10.29, 7.98, 5.95], [6.25, 1.56, 1.68], [7.05, 3.32, 9.85], [10.14, 7.39, 1.06], [1.13, 3.12, 6.51], [3.72, 4.11, 2.7], [6.87, 9.69, 7.12]], "Y": [[5.03, 9.26, 3.59], [10.65, 1.65, 9.72], [6.47, 6.16, 8.2], [2.72, 7.05, 1.28]], "Zr": [[7.06, 6.78, 4.74], [0.73, 1.81, 2.91], [5.31, 3.71, 6.19], [4.65, 9.26, 9.68], [3.2, 6.52, 4.6], [2.99, 9.64, 6.61], [3.2, 6.67, 8.11], [8.59, 10.04, 3.18], [10.55, 5.76, 9.04], [0.59, 9.08, 9.32], [1.26, 9.33, 3.67], [9.89, 0.34, 6.45], [9.78, 4.09, 1.26], [8.7, 3.91, 7.06]]}}, "density": {"method": "The volume that VASP's r²SCAN+rVV10 gave after the learned potential's quench.", "known_error": "It was 4% from the measured density (root mean square) in 45 oxide glasses and dense films.", "g_per_cm3": 7.0}, "thermal_conductivity": {"method": "Calculated by the harmonic theory of Allen and Feldman, in r²SCAN+rVV10 without spin, by our plane-wave PAW DFT code. That relaxed the cell's atoms again at its volume, to 0.003 eV/Å, and found its force constants by perturbation theory, at 500 eV and Γ. They were interpolated to 4×4×4 wavevectors, with the long-ranged forces of the Born charges. A mode's diffusivity sums its couplings to the others by the heat flux, and we gave that sum's delta function a Gaussian's standard deviation of 1.1 meV, which is four spacings of the lower half of the modes. The modes have Bose–Einstein statistics, and the structure is frozen at every temperature. Anharmonicity, the long free paths of sound waves, any electrons' heat and a film's interfaces are left out.", "known_error": "It usually reads low, and it failed its check on films. For about 55 bulk oxide glasses at room temperature, it gave a median 0.8 of the measured value, and 0.65 to 1.1 for eight in ten. About a quarter of those were measured as diffusivities, which we multiplied by our own heat capacities. For 19 oxide and nitride films the median was 0.8 too, but that range was 0.5 to 1.6, and it predicted the changes between one laboratory's films no better than assuming none. In–Zn and In–Ga–Zn oxides read 0.45 to 0.75, and no oxide of Hf or Zr could be checked. Other temperatures are nearly unchecked, and the cold values can be much lower still, as Si₃N₄'s was at 100 K.", "at_300_k_w_per_m_k": 0.907, "along_x_y_and_z_at_300_k_w_per_m_k": [0.834, 0.95, 0.936], "by_temperature_w_per_m_k": {"100 K": 0.433, "150 K": 0.614, "200 K": 0.746, "250 K": 0.84, "300 K": 0.907, "400 K": 0.992, "500 K": 1.04, "600 K": 1.07}}, "dielectric_response": {"method": "Perturbation theory in r²SCAN+rVV10 by our DFT code, on a shifted 2×2×2 mesh, with the ions' part from the harmonic modes at Γ. One soft mode can dominate that part in a cell.", "known_error": "These weren't themselves checked against measurements. In 356 oxide cells both constants were a median 2% above those of a method in VASP, whose static constant erred by about 25% against measured oxides. That one was 1.6 to 1.8 times too high for five of nine films with much La or Zr, and only 0.4 to 0.6 of the four highest measured constants, those of Nb₂O₅, SrTa₂O₆, LaLuO₃ and a bismuth borate.", "electronic_dielectric_constant": 4.7, "static_dielectric_constant": 25.5, "mean_born_charges_e": {"O": -2.56, "Ta": 6.11, "Y": 4.0, "Zr": 5.37}}, "run_times": ["r²SCAN+rVV10 relaxation, perturbation theory with a field and Allen–Feldman sums in our DFT code (101 atoms): 585 s on 16 vCPUs (AMD EPYC)."]}